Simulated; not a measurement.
{"conductor": "RuAl (CsCl type)", "boundary": "Σ7 (321)[-111] symmetric tilt boundary", "disorientation_deg": 38.2, "guest": "P in place of Al", "series": ["The resistance that guests add to the Σ7 (321)[-111] symmetric tilt boundary of RuAl (CsCl type)", "The resistance that P adds to conductors' grain boundaries"], "method": "Landauer transmission at zero bias between two semi-infinite perfect crystals, from plane-wave PAW DFT in our DFT code, in r²SCAN, PBEsol and LAK (the meta-GGA of Lebeda, Aschebrock and Kümmel), all on one structure. The junction's potential comes from a slab of 122 atoms, with about 15 Å or more of each crystal, k-points that span 38 Å or more, a Gaussian smearing of 0.1 eV and no search for lower electronic states. Each crystal's potential comes from a bulk run of its own. The plane waves fade out smoothly around 450 eV in r²SCAN, 360 eV in PBEsol and 570 eV in LAK. The conductance per area, G, is averaged over the electrons' energies at 300 K, with the atoms at rest, and is summed over 525 inequivalent k-points in r²SCAN, which the program refined. With G₁ and G₂ the perfect crystals' ballistic conductances, the specific resistance is 1/G − (1/G₁ + 1/G₂)/2, a formula that takes the arriving electrons' directions to be randomised. 1 fΩ m² is 10⁻¹⁵ Ω m². Those sizes and methods are of the cell with 3.0 guests per nm². The clean boundary has the same cutoffs, in its own repeat.", "structure_found_by": "The clean boundary is flat, ordered and at 0 K. 764 trials on interatomic potentials, ranked by the learned potential PET-MAD, proposed its forms, at the crystal's own composition. r²SCAN relaxed the best in a periodic bicrystal, whose boundaries are about 12 Å apart, and this is the lowest that ended soundly, or the simplest that ties with it. It was then set between two perfect crystals at r²SCAN's lattice, which were held at the offset of that bicrystal's grains, and r²SCAN relaxed the 19 Å between them again, in a slab with about 7 Å or more of each. At 1.0 guests per nm², a learned potential proposed the guest's sites, r²SCAN relaxed 7 of them, and the lowest sound one was taken. Each denser cell starts from that site in a smaller repeat, with no new search, so it needn't be the lowest form at its coverage, and whether it would form wasn't calculated. Every cell was relaxed as a bicrystal with guests at one of its two boundaries, whose grains could part and slide, and then between perfect crystals as the clean one was. The guests are an ordered array, and not a random one. The dilute guest had no moment over 0.1 μB, so no cell has spin.", "tests": "On 15 ordered grain boundaries in 11 conductors, 25 Å of each crystal in the slab changed the resistance by at most 0.5%. Relaxing a region about 10 Å thicker around each of those boundaries changed its resistance by at most 2%. As a second code, SIESTA with TBtrans repeated 200 of our smaller ordered boundaries in PBEsol, on the same structures and by the same formula. Of those, 95 had a guest, and 183 were drawn at random. It gave no result on 2 more. Our DFT code's whole resistance differed from SIESTA's by a median 1.3%, and by at most 20%. In seven null tests, in which the guest was the host's own atom in a shaken supercell, the resistance came within 1.5% of the clean boundary's, and our margin for a real change is twice that. Without the refined run, what the guests add in the main method moved by a median 0.2% of the clean boundary's resistance, and by at most 3%, in 51 cells of 19 cases. A null test at copper's coherent twin was then 3.6% off, so without that run the margin is 7% at a boundary that reflects under a tenth.", "lab_check": "We found no usable measurement of what a known amount of an impurity adds to a boundary's resistance. On elemental metals' clean boundaries this method missed its lab check, as in earlier studies, since real polycrystals resisted up to several times as much.", "the_dilute_site": {"about": "In r²SCAN, PBEsol and RPBE, on r²SCAN's structures, scaled to each method's lattice, at a fixed length and at 0 K. A negative energy favours the boundary over the guest's lowest such site in the bulk. In 20 tests, twice the area moved such an energy by about 0.04 eV on average (3 to 6% of the mean size), and by 0.2 eV at most. The lab check above isn't of these energies.", "sort": "in place of Al", "distance_from_the_boundary's_plane_A": 0.08, "segregation_energy_eV": {"r²SCAN": -0.58, "PBEsol": -0.54, "RPBE": -0.57}}, "by_coverage": [{"guests_per_nm2": 1.0, "guests'_spacing_along_their_rows_and_between_those_A": [9.4, 10.6], "doubts": ["Some of these results are doubtful; see the notes after them."], "results": {"r²SCAN": {"specific_resistance_fOhm_m2": 1.05, "conductance_per_fOhm_m2": 0.5619, "perfect_crystal's_ballistic_conductance_per_fOhm_m2": 1.37, "percent_of_channels_reflected": 58.9, "program's_estimate_of_the_k_sum's_error_in_the_conductance_percent": 0.8}, "PBEsol": {"specific_resistance_fOhm_m2": 1.01, "conductance_per_fOhm_m2": 0.5736, "perfect_crystal's_ballistic_conductance_per_fOhm_m2": 1.37, "percent_of_channels_reflected": 58.0, "program's_estimate_of_the_k_sum's_error_in_the_conductance_percent": 0.8}, "LAK": {"specific_resistance_fOhm_m2": 1.09, "conductance_per_fOhm_m2": 0.5485, "perfect_crystal's_ballistic_conductance_per_fOhm_m2": 1.36, "percent_of_channels_reflected": 59.8, "program's_estimate_of_the_k_sum's_error_in_the_conductance_percent": 0.8}}, "clean_boundary's_specific_resistance_fOhm_m2": {"r²SCAN": 1.12, "PBEsol": 1.07, "LAK": 1.18}, "added_resistance_fOhm_m2": {"r²SCAN": -0.07, "PBEsol": -0.06, "LAK": -0.09}, "added_as_percent_of_the_clean": {"r²SCAN": -6, "PBEsol": -5, "LAK": -8}, "agreement": "All 3 methods with a value have it lower the resistance, by 5% to 8%.", "in_r²SCAN": {"guest's_neighbours_within_1.25_times_its_shortest_bonds_A": {"Ru": [2.31, 2.31, 2.33, 2.35, 2.37, 2.38, 2.78], "Al": [2.71, 2.74]}, "widening_over_the_clean_boundary_A": -0.03, "grains'_slide_from_the_start_A": 0.23, "largest_change_in_a_distance_under_3.5_A_from_the_start_A": 0.31, "guest's_Bader_charge_e": -0.3}, "notes_on_the_results": {"doubts": ["In r²SCAN and PBEsol and LAK this cell or the clean one lacks the second, refined self-consistent run, so their difference is less sure."]}}, {"guests_per_nm2": 3.0, "guests'_spacing_along_their_rows_and_between_those_A": [5.2, 6.5], "doubts": ["Some of these results are doubtful; see the notes after them."], "results": {"r²SCAN": {"specific_resistance_fOhm_m2": 1.03, "conductance_per_fOhm_m2": 0.5691, "perfect_crystal's_ballistic_conductance_per_fOhm_m2": 1.37, "percent_of_channels_reflected": 58.4, "program's_estimate_of_the_k_sum's_error_in_the_conductance_percent": 0.7}, "PBEsol": {"specific_resistance_fOhm_m2": 0.993, "conductance_per_fOhm_m2": 0.5801, "perfect_crystal's_ballistic_conductance_per_fOhm_m2": 1.37, "percent_of_channels_reflected": 57.6, "program's_estimate_of_the_k_sum's_error_in_the_conductance_percent": 0.7}, "LAK": {"specific_resistance_fOhm_m2": 1.06, "conductance_per_fOhm_m2": 0.557, "perfect_crystal's_ballistic_conductance_per_fOhm_m2": 1.36, "percent_of_channels_reflected": 59.2, "program's_estimate_of_the_k_sum's_error_in_the_conductance_percent": 0.7}}, "clean_boundary's_specific_resistance_fOhm_m2": {"r²SCAN": 1.12, "PBEsol": 1.07, "LAK": 1.18}, "added_resistance_fOhm_m2": {"r²SCAN": -0.09, "PBEsol": -0.08, "LAK": -0.12}, "added_as_percent_of_the_clean": {"r²SCAN": -8, "PBEsol": -7, "LAK": -10}, "agreement": "All 3 methods with a value have it lower the resistance, by 7% to 10%.", "in_r²SCAN": {"guest's_neighbours_within_1.25_times_its_shortest_bonds_A": {"Ru": [2.29, 2.29, 2.29, 2.37, 2.37, 2.41], "Al": [2.74, 2.74]}, "widening_over_the_clean_boundary_A": -0.07, "grains'_slide_from_the_start_A": 0.2, "largest_change_in_a_distance_under_3.5_A_from_the_start_A": 0.2, "guest's_Bader_charge_e": -0.26}, "notes_on_the_results": {"doubts": ["In r²SCAN and PBEsol and LAK this cell or the clean one lacks the second, refined self-consistent run, so their difference is less sure."]}}], "the_boundary": {"about": "In r²SCAN, for the clean boundary in the periodic bicrystal. A bond joins unlike atoms within 3.23 Å. An atom is disturbed if its neighbours lie, as a root mean square, over a tenth of the shortest bond from their places in either grain.", "lattice_constants_A": [2.983, 2.983, 2.983], "energy_J_m2": 1.542, "excess_volume_A3_per_A2": 0.24, "repeat's_area_A2": 33.3, "the_boundary's_plane_is": "no mirror or glide plane", "disturbed_atoms_per_nm2": 36.0, "net_bonds_missing_per_nm2": 9.0, "shortest_distances_A": {"bicrystal": {"Al–Al": 2.7, "Al–Ru": 2.43, "Ru–Ru": 2.59}, "bulk": {"Al–Al": 2.98, "Al–Ru": 2.58, "Ru–Ru": 2.98}}}, "structure_at_3.0_guests_per_nm2": {"guest's_place_among_the_atoms_between_counted_from_0": 21, "repeat_in_the_plane_A": [[5.1668, 0.0, 0.0], [1.7223, 6.4441, 0.0]], "lower_crystal": {"fills_the_heights_below_A": 3.223, "vectors_A": [[-5.1668, 0.0, 0.0], [-1.7223, -6.4441, 0.0], [1.7223, 2.3015, 0.7972]], "atoms_A": [["Ru", 1.772, 6.35, 6.013], ["Al", 2.633, 6.81, 8.405]]}, "atoms_between_A": [["Al", 6.073, 5.891, 3.62], ["Ru", 3.493, 5.891, 3.618], ["Al", 0.921, 1.754, 4.434], ["Ru", 3.501, 1.75, 4.426], ["Al", 2.616, 4.04, 5.207], ["Ru", 5.205, 4.05, 5.211], ["Al", 4.349, 6.36, 6.007], ["Ru", 1.766, 6.354, 6.002], ["Ru", 1.774, 2.212, 6.842], ["Al", 4.375, 2.214, 6.839], ["Ru", 3.481, 4.497, 7.575], ["Al", 6.075, 4.515, 7.594], ["Ru", 3.5, 0.381, 8.387], ["Al", 0.895, 0.344, 8.393], ["Al", 2.709, 2.7, 9.247], ["Ru", 5.297, 2.69, 9.292], ["Al", 4.342, 4.953, 9.812], ["Ru", 1.795, 4.944, 10.121], ["Al", 4.325, 0.911, 10.697], ["Ru", 1.775, 0.861, 10.787], ["Ru", 5.169, 5.388, 12.078], ["P", 2.875, 5.422, 12.079], ["Ru", 3.369, 3.068, 12.079], ["Al", 0.8, 2.941, 12.075], ["Ru", 1.769, 0.861, 13.373], ["Al", 4.32, 0.91, 13.46], ["Ru", 1.794, 4.943, 14.038], ["Al", 4.341, 4.949, 14.344], ["Ru", 5.298, 2.685, 14.865], ["Al", 2.709, 2.699, 14.91], ["Al", 0.895, 0.337, 15.767], ["Ru", 3.501, 0.377, 15.769], ["Al", 6.078, 4.51, 16.56], ["Ru", 3.484, 4.492, 16.583], ["Al", 4.378, 2.209, 17.319], ["Ru", 1.777, 2.207, 17.315], ["Ru", 1.766, 6.348, 18.155], ["Al", 4.349, 6.356, 18.149], ["Al", 2.618, 4.033, 18.952], ["Ru", 5.206, 4.046, 18.943], ["Al", 0.923, 1.749, 19.722], ["Ru", 3.502, 1.745, 19.732], ["Al", 6.075, 5.885, 20.538], ["Ru", 3.493, 5.885, 20.537], ["Al", 4.356, 3.584, 21.331], ["Ru", 1.775, 3.58, 21.336]], "upper_crystal": {"fills_the_heights_above_A": 21.73, "vectors_A": [[5.1668, 0.0, 0.0], [1.7223, 6.4441, 0.0], [-1.7223, -2.3015, 0.7972]], "atoms_A": [["Ru", 3.5, 0.359, 15.75], ["Al", 2.638, -0.101, 18.142]]}}, "run_times": ["r²SCAN relaxation between two leads, in our DFT code (82 atoms): 14 s on one H200.", "r²SCAN relaxation of a bicrystal and its third vector, in our DFT code, 2 runs (180 atoms): 147 to 239 s each on 32 vCPUs (AMD EPYC).", "r²SCAN relaxation between two leads, in our DFT code, 2 runs (82 to 246 atoms): 46 to 436 s each on 32 vCPUs (AMD EPYC).", "r²SCAN transmission in our DFT code (366 atoms): 452 s on one H100.", "PBEsol transmission in our DFT code (366 atoms): 366 s on one H100.", "LAK transmission in our DFT code (366 atoms): 615 s on one H100.", "r²SCAN transmission in our DFT code, 2 runs (122 atoms): 772 to 1,322 s each on 32 vCPUs (AMD EPYC, Intel Xeon).", "PBEsol transmission in our DFT code, 2 runs (122 atoms): 525 to 3,053 s each on 32 vCPUs (AMD EPYC, Intel Xeon).", "LAK transmission in our DFT code, 2 runs (122 atoms): 1,176 to 1,261 s each on 32 vCPUs (Intel Xeon).", "r²SCAN relaxation of a bicrystal and its third vector, in our DFT code, 2 runs (60 atoms): 62 to 143 s each on 16 vCPUs (AMD EPYC, AMD EPYC 9755)."]}